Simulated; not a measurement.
{"formula": "Cs2K2BeAs2", "space_group": "R-3m", "property": "relaxed structure and formation energy", "method": {"name": "r²SCAN+rVV10", "program": "dft"}, "notes": ["A learned potential took the relaxation's first steps, and DFT finished it. No distortion of lower symmetry was looked for, except any that an order of spins or orbitals brings, so the crystal may be unstable against one.", "The hull is built from a list of measured and predicted phases of these elements, in the same method. Most of those were relaxed by a learned potential and then loosely by DFT, which in a few left the potential's cell as it was.", "The formation energy is relative to bcc Cs, bcc K, hcp Be and grey As.", "Our list of phases has no other structure of this formula, so none was compared.", "The gap in r²SCAN+rVV10 is typically 20 to 30% too narrow, by our tests."], "values": {"formation_energy_eV_per_atom": -0.541, "energy_above_hull_meV_per_atom": 23, "cohesive_energy_eV_per_atom": 2.46, "band_gap_eV": 1.42, "gap_is_direct": false, "least_direct_gap_eV": 1.65, "density_g_per_cm3": 3.15, "volume_Å3_per_atom": 37.84, "magnetic_order": "none", "dimensions_of_bonding": 3, "is_polar": false, "nearest_neighbours_Å": {"Be–As": 2.07, "K–As": 3.23, "Cs–Be": 3.61}, "neighbours": {"Cs": "3 Be at 3.61 Å, 3 As at 3.64 Å, 3 Cs at 3.98 Å and 4 K (3 at 4.10 and 1 at 4.13 Å)", "K": "4 As (1 at 3.23 and 3 at 3.64 Å), 3 K at 4.08 Å and 4 Cs (3 at 4.10 and 1 at 4.13 Å) [KAs₄ tetrahedron, uneven bonds]", "Be": "2 As at 2.07 Å (180° apart) and 6 Cs at 3.61 Å", "As": "1 Be at 2.07 Å, 4 K (1 at 3.23 and 3 at 3.64 Å) and 3 Cs at 3.64 Å"}, "lowest_mixture_of_other_formulas": [{"formula": "Cs4BeAs2", "space_group": "R-3m", "share_of_atoms": 0.5, "formation_energy_eV_per_atom": -0.577, "structure_is_by_analogy": true}, {"formula": "K4BeAs2", "space_group": "R-3m", "share_of_atoms": 0.5, "formation_energy_eV_per_atom": -0.552, "structure_is_from": "the Materials Project"}], "energy_above_that_mixture_meV_per_atom": 23}, "structure": {"cell": {"a": 6.014, "c": 25.371}, "sites": [["Cs", "6c", 0, 0, 0.3717], ["K", "6c", 0, 0, 0.2088], ["Be", "3a", 0, 0, 0], ["As", "6c", 0, 0, 0.0816]], "relaxed_in": "r²SCAN+rVV10", "before_relaxation": {"source": "a calculated one from the Open Quantum Materials Database", "space_group": "R-3m", "cell": {"a": 6.098, "c": 25.77}, "sites": [["Cs", "6c", 0, 0, 0.3739], ["K", "6c", 0, 0, 0.2077], ["Be", "3a", 0, 0, 0], ["As", "6c", 0, 0, 0.0812]]}}, "notes_on_the_results": {"notes": ["No moments survive from a start with parallel spins.", "The band gap is indirect, from the zone-boundary point k = (0, 0.5, 1) to Γ. The least direct gap lies at Γ. Here k is in the reciprocal axes of the conventional cell."], "on_the_method": {"known_error": "On compounds with a large volume per atom in our tests, it missed measured formation enthalpies by 0.06 eV per atom and volumes by 1.7% on average. Its competing phases and elements may have used any of our builds. Put on one zero, their energies agreed within 0.13 meV per atom in nine of ten, but about one magnetic run in fifty ended in another state."}}, "run_times": {"relaxation_and_ground_state": ["The learned potential PET-MAD, first guess at the structure, which DFT may not use (7 atoms): 19 s on 4 vCPUs (AMD EPYC).", "r²SCAN+rVV10 single point (7 atoms, 49 k-points, spin-polarised): 11 s on 4 vCPUs (Intel Xeon).", "r²SCAN+rVV10 relaxation (7 atoms, 49 k-points, 6 steps): 17 s on 4 vCPUs (Intel Xeon).", "r²SCAN+rVV10 relaxation (7 atoms, 196 k-points, 2 steps): 9 s on 16 vCPUs (Intel Xeon).", "r²SCAN+rVV10 single point with band energies, 2 runs (7 atoms, 49 k-points): 10 s (bands at 19 k-points) and 12 s (bands at 40 k-points) on 4 vCPUs (Intel Xeon).", "Together these used 7.0 vCPU-minutes."]}}